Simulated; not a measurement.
{"formula": "TiPtAl", "space_group": "P6_3/mmc", "property": "a calculation that gave no result", "of": {"calculation": "magnetocrystalline anisotropy", "settings": {"functional": "r2SCAN", "self-consistent": false}}, "method": {"name": "magnetocrystalline anisotropy, for the crystal as relaxed in r²SCAN", "program": "dft"}, "notes": ["The remaining notes are on the crystal's structure and ground state.", "A real form can lie above another if it is made at high pressure or temperature. DFT can also misrank two forms, as r²SCAN puts rutile above anatase, and hcp Co above bcc.", "r²SCAN can give a metal moments that are too large, or that the real one lacks, and can choose the wrong order."], "caution": "The crystal's structure or ground state is in some doubt; see the notes after the results.", "structure": {"cell": {"a": 4.395, "c": 5.496}, "sites": [["Ti", "2a", 0, 0, 0], ["Pt", "2c", "1/3", "2/3", 0.25], ["Al", "2d", "1/3", "2/3", 0.75]], "relaxed_in": "r²SCAN", "starting_structure": "a calculated one from the Materials Project"}, "ground_state": {"method": "r²SCAN", "program": "dft", "energy_above_hull_meV_per_atom": 9, "magnetic_order": "antiferromagnetic"}, "notes_on_the_results": {"notes": ["The anisotropy is not settled, since the spins' response to spin–orbit coupling could not be solved.", "The remaining notes are on the crystal's structure and ground state.", "The crystal lies 9 meV per atom above another structure of this formula, one built by analogy with a form of HfPtAl, in space group P-62c.", "In its magnetic order, a distortion shifts atoms by up to 0.02 Å, which is averaged out in the structure that is given."]}, "run_times": {"this_calculation": ["r²SCAN single point with force-theorem magnetic anisotropy, stopped by an error (12 atoms, 324 k-points, spin-polarised): 70 s on 16 vCPUs (AMD EPYC)."]}}